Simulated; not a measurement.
{"reaction": "[FeCl₄]⁻ + Cl⁻ + H₂O ⇌ [FeCl₅(H₂O)]²⁻", "what": "Binding of Cl⁻, to give Fe(III) with 5 × chloride, at a net charge of −2", "ligand": {"name": "chloride", "as_a_neutral_molecule": "HCl", "SMILES_without_its_movable_protons,_and_with_its_donors_numbered": "[Cl-:1]"}, "about": "An equilibrium in water at 25 °C and infinite dilution, of the sort that decides what wet etches, cleans and polishes dissolve and keep in solution. A complex here has one central atom, and is given in its lowest form found, with whatever number of bound waters that has. Ions and ligands are crossed to fill series, so many of these species would really precipitate, polymerise or react further, or form too slowly to be seen, and none of that is considered.", "series": ["Binding of Cl⁻, to give M(III) with 5 × chloride, at a net charge of −2", "Binding of L, with a charge of −1, to give Fe(III) with 5 × L, at a net charge of −2", "Binding of Cl⁻, to give Fe(III) with n × chloride, at a net charge of +3 − n"], "method": {"solvent": "There are two models of the water, both inside a continuum. The fuller one gives each solute 12 explicit outer waters, beyond any that are bound to its centre. The other has no outer waters. The continuum has no hydrogen bonds, and hydrates small or highly charged ions too weakly, so without outer waters a reaction that neutralises charge is often too favourable by many powers of ten.", "structures": "The learned potential OrbMol-v2, with a cheap continuum and corrections from DFT, searched the number of bound waters, the donors, the protons' places, the shape and the conformation. The lowest forms were then relaxed in B3LYP-D4 by PySCF, in C-PCM water with SMD's radii, with def2-SVP on H to F, def2-TZVP on heavier atoms (less the main groups' f functions), and diffuse functions on N, chalcogens and halogens. They were ranked by their free energy in ωB97M-V, the main method, less 8 kJ/mol for each bound water, which is our estimate of its gain from outer waters. The lowest was given outer waters, as were any close second and any likely form with one or two more bound waters, which may last only among outer ones. The lowest of those was then taken, by that method and the potential's vibrations, or by DFT's own where those were in doubt. It's used in every method. The model with no outer waters uses the form from which that cluster was begun, which needn't be its own lowest. Except under its clusters, a species is described below as it is with no outer waters.", "outer_waters": "The learned potential searched about 250 arrangements of the outer waters on that form, and B3LYP-D4 relaxed the whole of the likeliest cluster in which the solute keeps its protons and ligands. Its vibrations are from one-sided differences of DFT's forces, less the potential's estimate of their anharmonic error. A solute X has the chemical potential of X(H₂O)₁₂, less that of (H₂O)₁₂ at a twelfth of the liquid's concentration. One minimum so stands for the liquid's many arrangements. Bound waters may come off as it relaxes, which leaves more than 12 outer ones, and those further ones are subtracted at water's own chemical potential. The solute's conformation isn't searched again among the waters, so it may keep an inner hydrogen bond that they would really open. A free ligand, or an ion with only water's ligands, usually has the mean of two or three independent searches. Any CCSD(T) value with outer waters is ωB97M-V's, plus what CCSD(T) changes in the reaction without them, in which each proton is for this counted as H₃O⁺ less H₂O. There is none if a species has another form among the waters.", "free_energies": "All methods share the terms for nuclear motion: a rigid rotor with B3LYP-D4's unscaled harmonic vibrations, from differences of its forces, with Grimme's free-rotor entropy for modes under about 100 cm⁻¹. Small imaginary wavenumbers, which waters' nearly free turns often give, count as real. The terms include the spin's multiplicity and the symmetry number, which for a complex and its clusters is that of its donors on the nearest ideal polyhedron, halved if it's chiral and its ligand isn't. A linear complex has the whole molecule's, if that is larger. Other forms, conformers and orbital degeneracy aren't counted. Solutes are at 1 mol/L, and water is the pure liquid.", "stand_ins": "So it searched again, with a closed-shell element standing in for the centre, for the forms and outer waters of [FeCl₄]⁻, and for the forms and outer waters of [FeCl₅(H₂O)]²⁻. DFT relaxed both results with the real element, and the second was taken if it was clearly lower or a new form.", "energies": "Final energies are single points by PySCF, in the def2-TZVPD basis with density fitting, in SMD's continuum of water at 25 °C, with SMD18's radii for Br and I and at least 2 Å for each metal. Elements past Kr have def2's scalar-relativistic core potentials, and there is no other relativity, no spin–orbit coupling and no counterpoise correction. The second continuum is C-PCM, with 1.2 times the van der Waals radii (1.32 Å for H, and at least 2.4 Å for metals) and no surface tensions. The values in a vacuum are on the same structures. There most ions with two or more negative charges don't bind their last electrons, which only the basis holds in. Open shells are unrestricted. Several fillings of the centre's open shell were tried where its levels lie close.", "water": "With outer waters, a water molecule's chemical potential is the step from (H₂O)₁₂ to (H₂O)₁₃, by the means of about 16 searches of each. Without them, it's that of one molecule in the continuum, at 55.34 mol/L.", "properties": "Charges, spins and Wiberg's bond orders are of ωB97M-V's orbitals in SMD, in intrinsic atomic orbitals that are built on the free atoms' Hartree–Fock orbitals. The frontier levels are that calculation's too, where the lowest empty one is often a diffuse state, and the dipole is about the centre of mass.", "tests": "Of 464 species that were searched again with twice the starts, 13 came out over 14 kJ/mol lower with outer waters, which is 2.5 powers of ten in a constant, and 13 as much higher. The largest fall was 25 kJ/mol. Of 925 searches of outer waters on ions that had several, 1 ended over 25 kJ/mol above their middle one, or the lower of two. Such a stray is left out, but wouldn't be noticed in a complex with a ligand, which nearly always has only one. In 189 reactions with no outer waters, ωB97M-V/def2-QZVPPD was 2.9 kJ/mol from the main method on average (4.2% of their free energies' mean size). In 189 reactions with no outer waters, ωB97M-V by Psi4 was 0.9 kJ/mol from the main method on average (1.3% of their free energies' mean size).", "runs": "The runs below include those on rival forms, whose warnings needn't apply to the forms that are used."}, "results": [{"model": "with 12 outer waters", "equation": "[FeCl₄]⁻ + Cl⁻ + H₂O ⇌ [FeCl₅(H₂O)]²⁻", "known_error": "Against 553 binding constants that were measured, or follow from measured constants, ωB97M-V's values with 12 outer waters were 2.5 powers of ten off on average (50% of their mean size), with a mean error of +1.8. The other methods' average misses were: PBE0-D3(BJ) 3.3, r²SCAN-D4 2.9, CCSD(T) 2.5 (on 131). Between like-charged cases that differ only in the ion or the ligand, the 2741 changes were off by 67% of their measured mean size, and 92% of the 1754 of a power of ten or more had the right sign. Within one oxidation state, the 2708 changes were off by 67% of their measured mean size, and 92% of the 1736 of a power of ten or more had the right sign. The check of ωB97M-V, whose marks were 2 powers of ten, 50% and 85%, was missed. For the 270 with a ligand that we class, like this one, as binding by one donor, the mean error was +0.3, with a standard deviation of 1.9. For the 12 with this case's charges, the mean error was −0.8, with a standard deviation of 2.0. For the 19 with this ion, the mean error was +2.4, with a standard deviation of 4.2. For the 39 with this ligand, the mean error was −1.0, with a standard deviation of 2.0.", "scatter": "Independent searches of one solute's outer waters scatter by about 6 kJ/mol, which here is a standard deviation of about 1.5 in the value.", "log₁₀ K of binding": {"ωB97M-V": -1.9, "PBE0-D3(BJ)": -6.4, "r²SCAN-D4": -6.1}, "agreement": "The 3 methods agree in sign, and span 4.5, or 237% of ωB97M-V's value. They share the structures and the model of the water, whose errors aren't in that spread."}, {"model": "with no outer waters", "equation": "[FeCl₄]⁻ + Cl⁻ + H₂O ⇌ [FeCl₅(H₂O)]²⁻", "known_error": "Against 553 binding constants that were measured, or follow from measured constants, ωB97M-V's values with no outer waters were 9.3 powers of ten off on average (185% of their mean size), with a mean error of +9.3. The other methods' average misses were: PBE0-D3(BJ) 10.0, r²SCAN-D4 10.1, LC-ωPBE-D3(BJ) 10.4, CCSD(T) 9.1 (on 188). Between like-charged cases that differ only in the ion or the ligand, the 2741 changes were off by 121% of their measured mean size, and 93% of the 1754 of a power of ten or more had the right sign. Within one oxidation state, the 2708 changes were off by 120% of their measured mean size, and 93% of the 1736 of a power of ten or more had the right sign. The check of ωB97M-V, whose marks were 2 powers of ten, 50% and 85%, was missed. For the 270 with a ligand that we class, like this one, as binding by one donor, the mean error was +6.9, with a standard deviation of 5.1. For the 12 with this case's charges, the mean error was +3.5, with a standard deviation of 5.4. For the 19 with this ion, the mean error was +18.2, with a standard deviation of 9.7. For the 39 with this ligand, the mean error was +8.3, with a standard deviation of 4.2.", "log₁₀ K of binding": {"ωB97M-V": -5.5, "PBE0-D3(BJ)": -7.1, "r²SCAN-D4": -7.0, "LC-ωPBE-D3(BJ)": -8.1}, "agreement": "The 4 methods agree in sign, and span 2.6, or 47% of ωB97M-V's value. They share the structures and the model of the water, whose errors aren't in that spread.", "in_another_continuum": {"ωB97M-V in C-PCM": -3.5}}], "free_energy's_parts_kJ_per_mol": {"ωB97M-V energy in a vacuum": 207.1, "ωB97M-V SMD solvation": -228.0, "B3LYP-D4 nuclear motion, with spin and symmetry": 52.1, "total with no outer waters": 31.2, "ωB97M-V change to the model with outer waters": -20.4, "total with 12 outer waters": 10.8}, "species": [{"species": "[FeCl₄]⁻", "spin": "sextet", "spins_tried": ["sextet"], "ωB97M-V_⟨S²⟩": 8.763, "coordination_number": 4, "shape": "tetrahedral", "bonds_to_the_centre": [{"donor": "Cl", "B3LYP-D4_lengths_Å": [2.231, 2.231, 2.231, 2.231], "ωB97M-V_bond_orders": [0.56, 0.56, 0.56, 0.56]}], "ωB97M-V_charges_e": {"Fe": 1.56, "Cl, on average": -0.64}, "ωB97M-V_spin_on_the_centre": 4.08, "ωB97M-V_levels_eV": {"highest filled": -10.354, "lowest empty": -1.303}, "ωB97M-V_dipole_D": 0.01, "ωB97M-V_SMD_solvation_energy_kJ_per_mol": -172.8, "B3LYP-D4_zero_point_energy_kJ_per_mol": 11.5, "B3LYP-D4_symmetric_stretch_of_the_bonds_to_the_centre_cm⁻¹": 313, "symmetry_number": 12, "searched": {"relaxations by the learned potential": 704, "constitutions ranked by DFT": 15, "forms that DFT began to relax": 8}, "other_forms": [{"form": "[FeCl₄(H₂O)]⁻", "spin": "sextet", "shape": "trigonal bipyramidal", "donors": {"Cl": 4, "H₂O": 1}, "free_energy_above_it_with_no_outer_waters_kJ_per_mol": {"ωB97M-V": 24.3, "PBE0-D3(BJ)": 29.4, "r²SCAN-D4": 27.8, "LC-ωPBE-D3(BJ)": 31.6}}], "its_clusters_with_outer_waters": [{"hydrogen_bonds_given_to_the_outer_waters": 0, "hydrogen_bonds_taken_from_them": 4, "ωB97M-V_charge_on_them_e": -0.12, "B3LYP-D4_bonds_to_the_centre_Å": {"Cl": [2.217, 2.224, 2.235, 2.249]}, "ωB97M-V_chemical_potential_less_that_with_no_outer_waters_kJ_per_mol": 26.7}]}, {"species": "Cl⁻", "spin": "singlet", "ωB97M-V_most_negative_donor's_charge_e": -1.0, "ωB97M-V_levels_eV": {"highest filled": -8.9, "lowest empty": 2.17}, "ωB97M-V_dipole_D": 0.0, "ωB97M-V_SMD_solvation_energy_kJ_per_mol": -269.7, "B3LYP-D4_zero_point_energy_kJ_per_mol": 0.0, "symmetry_number": 1, "its_clusters_with_outer_waters": [{"hydrogen_bonds_given_to_the_outer_waters": 0, "hydrogen_bonds_taken_from_them": 4, "ωB97M-V_charge_on_them_e": -0.25, "ωB97M-V_chemical_potential_less_that_with_no_outer_waters_kJ_per_mol": -32.2}, {"hydrogen_bonds_given_to_the_outer_waters": 0, "hydrogen_bonds_taken_from_them": 4, "ωB97M-V_charge_on_them_e": -0.27, "ωB97M-V_chemical_potential_less_that_with_no_outer_waters_kJ_per_mol": -30.5}, {"hydrogen_bonds_given_to_the_outer_waters": 0, "hydrogen_bonds_taken_from_them": 4, "ωB97M-V_charge_on_them_e": -0.26, "ωB97M-V_chemical_potential_less_that_with_no_outer_waters_kJ_per_mol": -31.9}]}, {"species": "[FeCl₅(H₂O)]²⁻", "spin": "sextet", "spins_tried": ["sextet"], "ωB97M-V_⟨S²⟩": 8.759, "coordination_number": 6, "shape": "octahedral", "opposite_each_other": ["Cl and Cl", "Cl and Cl", "Cl and H₂O"], "bonds_to_the_centre": [{"donor": "Cl", "B3LYP-D4_lengths_Å": [2.325, 2.395, 2.397, 2.456, 2.458], "ωB97M-V_bond_orders": [0.47, 0.39, 0.39, 0.33, 0.33]}, {"donor": "H₂O", "B3LYP-D4_lengths_Å": [2.32], "ωB97M-V_bond_orders": [0.12]}], "ωB97M-V_charges_e": {"Fe": 1.65, "Cl, on average": -0.74, "H₂O": 0.03}, "ωB97M-V_spin_on_the_centre": 4.2, "most_positive_proton": {"on": "O", "ωB97M-V_charge_e": 0.407, "B3LYP-D4_bond_length_Å": 0.974}, "ωB97M-V_levels_eV": {"highest filled": -8.943, "lowest empty": -0.834}, "ωB97M-V_dipole_D": 4.84, "ωB97M-V_SMD_solvation_energy_kJ_per_mol": -701.3, "B3LYP-D4_zero_point_energy_kJ_per_mol": 76.5, "symmetry_number": 4, "searched": {"relaxations by the learned potential": 704, "constitutions ranked by DFT": 11, "forms that DFT began to relax": 13}, "other_forms": [{"form": "[FeCl₅]²⁻", "spin": "sextet", "shape": "trigonal bipyramidal", "donors": {"Cl": 5}, "free_energy_above_it_with_no_outer_waters_kJ_per_mol": {"ωB97M-V": -12.2, "PBE0-D3(BJ)": -18.3, "r²SCAN-D4": -15.6, "LC-ωPBE-D3(BJ)": -19.8}}], "B3LYP-D4_harmonic_wavenumbers_cm⁻¹": "59 95 98 120 131 144 149 151 152 165 168 200 235 237 258 275 546 557 1595 3694 3764", "B3LYP-D4_atoms_Å": "Fe 0.000 0.000 0.000; Cl -0.706 -2.250 0.421; Cl 0.378 -0.608 -2.349; Cl 2.213 -0.236 0.673; Cl -0.893 0.704 2.110; Cl 0.176 2.361 -0.660; O -2.137 0.339 -0.837; H -2.107 1.303 -0.972; H -2.028 -0.029 -1.732", "forms_compared_with_outer_waters": {"about": "Each is from its own search, and as DFT left it. Their free energies are by ωB97M-V and the learned potential's vibrations, and are unsure by about 10 kJ/mol. ", "forms": [{"form": "[FeCl₅(H₂O)]²⁻", "spin": "sextet", "shape": "octahedral", "donors": {"Cl": 5, "H₂O": 1}, "free_energy_kJ_per_mol": 0}, {"form": "[FeCl₅]²⁻", "spin": "sextet", "shape": "trigonal bipyramidal", "donors": {"Cl": 5}, "free_energy_kJ_per_mol": 11}]}, "its_clusters_with_outer_waters": [{"hydrogen_bonds_given_to_the_outer_waters": 2, "hydrogen_bonds_taken_from_them": 8, "ωB97M-V_charge_on_them_e": -0.28, "B3LYP-D4_bonds_to_the_centre_Å": {"Cl": [2.347, 2.391, 2.395, 2.459, 2.536], "H₂O": [2.122]}, "ωB97M-V_chemical_potential_less_that_with_no_outer_waters_kJ_per_mol": -16.2}], "the_first_cluster's_B3LYP-D4_atoms_Å": "Fe 0.000 0.000 0.000; Cl -0.863 -1.995 -1.150; Cl 1.042 0.657 -2.216; Cl 1.976 -1.044 0.718; Cl -1.200 -0.641 1.966; Cl 0.543 2.167 0.865; O -1.732 0.996 -0.716; H -1.580 1.845 -1.195; H -2.325 0.479 -1.307; O -4.038 0.827 1.745; H -4.389 0.861 0.822; H -3.243 0.259 1.701; O 4.626 -0.764 -1.084; H 4.183 -1.121 -1.896; H 3.920 -0.840 -0.411; O -3.851 3.725 -0.749; H -3.135 3.631 -1.412; H -3.383 3.615 0.112; O 3.921 1.963 -1.461; H 4.315 1.073 -1.331; H 2.986 1.753 -1.648; O 1.726 -3.727 -1.892; H 0.929 -3.221 -1.624; H 1.392 -4.415 -2.488; O -3.303 -0.338 -2.579; H -2.749 0.092 -3.271; H -2.840 -1.170 -2.375; O 3.061 -1.651 -3.159; H 2.642 -2.453 -2.766; H 2.406 -0.945 -2.979; O -1.475 1.056 -4.120; H -1.306 1.019 -5.074; H -0.632 0.796 -3.688; O -5.036 1.203 -0.836; H -4.505 0.670 -1.460; H -4.645 2.109 -0.879; O -1.662 3.198 -2.386; H -0.871 3.755 -2.442; H -1.626 2.598 -3.166; O -2.534 3.174 1.668; H -3.068 2.352 1.781; H -1.642 2.854 1.427; O 6.787 -2.322 -0.356; H 6.025 -1.756 -0.628; H 7.569 -1.848 -0.676"}], "run_times": ["a search by a learned potential (OrbMol-v2, with a cheap continuum), with single points by B3LYP-D4 in C-PCM water in PySCF, 3 runs (3 to 14 atoms): 18 to 183 s each on 8 vCPUs (AMD EPYC).", "relaxation of the likeliest forms by B3LYP-D4 in C-PCM water, in PySCF, 7 runs (5 to 11 atoms): 37 to 294 s each on 8 vCPUs (AMD EPYC).", "a search by a learned potential (OrbMol-v2, with a cheap continuum), with single points and forces by B3LYP-D4 in C-PCM water in PySCF, 2 runs (9 to 14 atoms): 89 to 195 s each on 8 vCPUs (AMD EPYC).", "a search by a learned potential (OrbMol-v2, with a cheap continuum and a closed-shell stand-in for the centre), with single points by B3LYP-D4 in C-PCM water in PySCF, 2 runs (6 to 11 atoms): 48 to 71 s each on 8 vCPUs (AMD EPYC).", "a search by a learned potential (OrbMol-v2, with a cheap continuum and a closed-shell stand-in for the centre), with single points and forces by B3LYP-D4 in C-PCM water in PySCF, 2 runs (11 to 12 atoms): 106 to 141 s each on 8 vCPUs (AMD EPYC, Intel Xeon).", "relaxation of the likeliest forms by B3LYP-D4 in C-PCM water, in PySCF (3 atoms): 17 s on 4 vCPUs (AMD EPYC).", "vibrations by B3LYP-D4 in C-PCM water, in PySCF, 3 runs (3 to 6 atoms): 5 to 317 s each on 4 vCPUs (AMD EPYC, Intel Xeon).", "def2-TZVPD single points in PySCF, in four functionals in SMD water, and in ωB97M-V also in C-PCM and a vacuum, 7 runs (1 to 9 atoms): 9 to 479 s each on 4 vCPUs (AMD EPYC).", "vibrations by B3LYP-D4 in C-PCM water, in PySCF, 2 runs (8 to 9 atoms): 130 to 146 s each on 16 vCPUs (AMD EPYC).", "a search for forms with more bound waters by a learned potential (OrbMol-v2, with a cheap continuum), with single points by B3LYP-D4 in C-PCM water in PySCF (11 atoms): 53 s on 8 vCPUs (AMD EPYC).", "a search of outer waters by a learned potential (OrbMol-v2, with a cheap continuum), 6 runs (37 to 45 atoms): 370 to 818 s each on 32 vCPUs (AMD EPYC, Intel Xeon).", "relaxation with outer waters by B3LYP-D4 in C-PCM water, in PySCF, 9 runs (37 to 45 atoms): 310 to 1,265 s each on 16 vCPUs (AMD EPYC, Intel Xeon).", "a search of outer waters by a learned potential (OrbMol-v2, with a cheap continuum), with a closed-shell stand-in for the centre, 3 runs (41 to 45 atoms): 616 to 1,246 s each on 32 vCPUs (AMD EPYC, Intel Xeon).", "vibrations with outer waters by B3LYP-D4 in C-PCM water, in PySCF, 8 runs (37 to 45 atoms): 642 to 1,984 s each on 32 vCPUs (AMD EPYC, Intel Xeon).", "def2-TZVPD single points in PySCF, in three functionals in SMD water, 3 runs (41 to 45 atoms): 1,012 to 1,997 s each on 16 vCPUs (AMD EPYC, Intel Xeon).", "single point by B3LYP-D4 in C-PCM water, in PySCF (1 atoms): 11 s on 4 vCPUs (AMD EPYC).", "def2-TZVPD single points in PySCF, in three functionals in SMD water, 3 runs (37 atoms): 535 to 639 s each on 8 vCPUs (AMD EPYC, Intel Xeon)."]}